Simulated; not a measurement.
{"formula": "La2Ru3RhGe4", "space_group": "P-4m2", "property": "Mössbauer parameters", "of": {"nucleus": "99Ru"}, "method": {"name": "r²SCAN", "program": "dft", "known_error": "In our tests its isomer shifts missed 11 measured ones by 0.06 mm/s on average, of a range of 1.9."}, "notes": ["The parameters are for atoms at rest. Velocities are for the γ ray of 89.4 keV. The coupling is eQVzz, for the excited level's tabulated quadrupole moment Q of +231 mb (Stone, IAEA, INDC(NDS)-0833, 2021). A site's number counts its element's sites in the structure's order.", "The isomer shift is against Ru metal, from the density at the nucleus by a straight line that is fitted to the measured shifts of 11 sites. Four of those are complex ions, which we calculated in salts of our own choice. We haven't compared this nucleus's calculated couplings with measured ones."], "values": {"sites": {"Ru1": {"isomer_shift_mm_per_s": -0.45, "quadrupole_coupling_mm_per_s": 0.37, "Vzz_1e21_V_per_m2": 4.73, "asymmetry": 0, "Vzz_axis": "along c"}, "Ru2": {"isomer_shift_mm_per_s": -0.44, "quadrupole_coupling_mm_per_s": 0.37, "Vzz_1e21_V_per_m2": 4.78, "asymmetry": 0, "Vzz_axis": "along c"}, "Ru3": {"isomer_shift_mm_per_s": -0.47, "quadrupole_coupling_mm_per_s": -0.11, "Vzz_1e21_V_per_m2": -1.39, "asymmetry": 0, "Vzz_axis": "along c"}}, "mean_isomer_shift_mm_per_s": -0.46}, "structure": {"cell": {"a": 4.278, "c": 10.272}, "sites": [["La", "2g", 0, 0.5, 0.2453], ["Ru", "1a", 0, 0, 0], ["Ru", "1b", 0.5, 0.5, 0], ["Ru", "1c", 0.5, 0.5, 0.5], ["Rh", "1d", 0, 0, 0.5], ["Ge", "2g", 0, 0.5, 0.6167], ["Ge", "2g", 0, 0.5, 0.887]], "relaxed_in": "r²SCAN", "starting_structure": "a guess, made by putting other elements into another crystal's structure, and relaxing or resizing it with learned potentials"}, "ground_state": {"method": "r²SCAN", "program": "dft", "energy_above_hull_meV_per_atom": 0, "magnetic_order": "none"}, "notes_on_the_results": {"notes": ["By Löwdin's projections, Ru1's d orbitals hold 7.50 electrons, and dxy + dx²−y² − (dxz + dyz)/2 − dz² is −0.18, with z along the axis of Vzz; Ru2's d orbitals hold 7.50 electrons, and dxy + dx²−y² − (dxz + dyz)/2 − dz² is −0.18, with z along the axis of Vzz; Ru3's d orbitals hold 7.48 electrons, and dxy + dx²−y² − (dxz + dyz)/2 − dz² is −0.22, with z along the axis of Vzz. These counts move charge from anions to cations, so they compare only between sites with like neighbours, and to about 0.03 electron. A positive imbalance makes Vzz more positive, but uneven p orbitals, which aren't counted, often outweigh it."]}, "run_times": {"this_property": ["r²SCAN single point with electric field gradients (10 atoms, 2,250 k-points): 29 s on 16 vCPUs (AMD EPYC).", "r²SCAN single point with electric field gradients (10 atoms, 968 k-points): 66 s on 4 vCPUs (AMD EPYC).", "r²SCAN single point (10 atoms, 486 k-points): 53 s on 4 vCPUs (AMD EPYC).", "Together these used 16 vCPU-minutes."]}}